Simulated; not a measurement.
{"formula": "V2RhIr3", "space_group": "Cmmm", "property": "Mössbauer parameters", "of": {"nucleus": "193Ir"}, "method": {"name": "r²SCAN", "program": "dft", "known_error": "These runs use the DFT code's usual PAW data, as the ground state did."}, "notes": ["The hyperfine field rests on the calculated magnetic order, leaves out its orbital and dipolar parts, which can be as large, and isn't given as a value. It has hardly been tested at this nucleus, and may be several times off.", "Spin–orbit coupling is left out, which can move the gradients at and beside Ir. In our tests it moved some heavy elements' by next to nothing, and Bi's in Bi₂Se₃ by over half.", "The gradients are those of the magnetic state, whose order, uneven filling of the orbitals or slight distortion can give a site a gradient or an asymmetry that the structure's symmetry forbids.", "The remaining notes are on the crystal's structure and ground state.", "r²SCAN can give a metal moments that are too large, or that the real one lacks, and can choose the wrong order."], "structure": {"cell": {"a": 3.832, "b": 11.553, "c": 3.721}, "sites": [["V", "4i", 0, 0.3386, 0], ["Rh", "2a", 0, 0, 0], ["Ir", "2c", 0.5, 0, 0.5], ["Ir", "4j", 0, 0.1675, 0.5]], "relaxed_in": "r²SCAN", "starting_structure": "a calculated one from the Alexandria database"}, "values": {"sites": {"Ir1": {"isomer_shift_mm_per_s": 1.03, "quadrupole_splitting_mm_per_s": -0.95, "Vzz_1e21_V_per_m2": -6.11, "asymmetry": 0.25, "Vzz_axis": "along a", "contact_hyperfine_field_T": null}, "Ir2": {"isomer_shift_mm_per_s": 1.0, "quadrupole_splitting_mm_per_s": 0.94, "Vzz_1e21_V_per_m2": 5.86, "asymmetry": 0.48, "Vzz_axis": "along c", "contact_hyperfine_field_T": null}}, "mean_isomer_shift_mm_per_s": 1.01}, "ground_state": {"method": "r²SCAN", "program": "dft", "energy_above_hull_meV_per_atom": 25, "magnetic_order": "ferromagnetic"}, "notes_on_the_results": {"notes": ["The parameters are for atoms at rest. Velocities are for the γ ray of 73 keV. The splitting has the sign of eQVzz, for the ground level's tabulated quadrupole moment Q of +751 mb (Stone, IAEA, INDC(NDS)-0833, 2021). A site's number counts its element's sites in the structure's order.", "At Ir1 the calculation gives a contact hyperfine field of −13.7 T, counted as positive along the crystal's net spin moment.", "At Ir2 the calculation gives a contact hyperfine field of −20.1 T, counted as positive along the crystal's net spin moment.", "By Löwdin's projections in the DFT code, Ir1's d orbitals hold 7.92 electrons, and dxy + dx²−y² − (dxz + dyz)/2 − dz² is +0.04, with z along the axis of Vzz; Ir2's d orbitals hold 7.92 electrons, and dxy + dx²−y² − (dxz + dyz)/2 − dz² is −0.06, with z along the axis of Vzz. These counts move charge from anions to cations, so they compare only between sites with like neighbours, and to about 0.03 electron. A positive imbalance makes Vzz more positive, but uneven p orbitals, which aren't counted, often outweigh it.", "The isomer shift is against Ir metal, from the density at the nucleus by a straight line that is fitted to the measured shifts of 7 sites. So few sites make the known error itself unsure, and five of them are complex ions, which we calculated in salts of our own choice."]}, "run_times": {"this_property": ["r²SCAN single point with electric field gradients (6 atoms, 4,500 k-points, spin-polarised): 88 s on 16 vCPUs (Intel Xeon).", "r²SCAN single point with electric field gradients on a coarser k-mesh as a check (6 atoms, 2,304 k-points, spin-polarised): 4.4 min on 4 vCPUs (Intel Xeon).", "r²SCAN single point (6 atoms, 1,080 k-points, spin-polarised): 1.8 min on 4 vCPUs (Intel Xeon).", "Together these used 48 vCPU-minutes."]}}